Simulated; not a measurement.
{"formula": "K3Sc2SbTe6", "space_group": "C2/m", "property": "band gap", "method": {"name": "HSE06, without phonons or spin–orbit coupling, but for the values that name the coupling", "program": "dft", "known_error": "In our tests on 150 semiconductors to which it gave 1 to 4 eV, HSE06 missed the measured gap by 0.3 eV on average, and was up to about 1 eV too narrow in ionic ones."}, "notes": ["HSE06's band edges were sought on its k-mesh, at points where the ground state's bands lie at or near their edges, and where its own levels pointed to a narrower gap. So a place that symmetry doesn't fix is usually taken from those bands, and is only rough.", "The change that spin–orbit coupling makes to the gap is from HSE06 made self-consistent with it.", "In our tests on 16 gaps under 4 eV, HSE06 with the coupling was 0.2 eV narrower than measured on average, and it can be 1 eV narrower in an ionic crystal.", "Coordinates of k are in the reciprocal axes of the conventional cell."], "structure": {"cell": {"a": 7.535, "b": 13.063, "c": 8.437, "beta": 107.38}, "sites": [["K", "2a", 0, 0, 0], ["K", "4g", 0, 0.3368, 0], ["Sc", "4h", 0, 0.1671, 0.5], ["Sb", "2d", 0, 0.5, 0.5], ["Te", "4i", 0.2242, 0, 0.7012], ["Te", "8j", 0.2388, 0.3287, 0.7024]], "relaxed_in": "r²SCAN+rVV10", "starting_structure": "a calculated one from the Alexandria database"}, "values": {"band_gap_eV": 2.14, "gap_type": "indirect", "valence_top_at": "near k = (0.2, 0.01, −0.07)", "conduction_bottom_at": "zone-boundary point k = (0, 1, 0)", "least_direct_gap_eV": 2.29, "least_direct_gap_at": "near k = (0, 0.44, 0)", "band_gap_with_spin_orbit_eV": 2.03, "least_direct_gap_with_spin_orbit_eV": 2.13}, "ground_state": {"method": "r²SCAN+rVV10", "program": "dft", "energy_above_hull_meV_per_atom": 1, "band_gap_eV": 1.68, "band_gap_with_spin_orbit_eV": 1.58, "magnetic_order": "none"}, "run_times": {"this_property": ["HSE06 single point with band energies, 2 runs (12 atoms): 13 s (12 k-points, bands at 3 k-points) and 17 s (3×3×3 k-mesh, bands at 8 k-points) on 16 vCPUs (AMD EPYC).", "HSE06+SOC single point with band energies (12 atoms, 12 k-points, bands at 3 k-points): 1.8 min on 32 vCPUs (Intel Xeon).", "Together these used 66 vCPU-minutes."]}}